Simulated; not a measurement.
{"formula": "Y3FeZn", "space_group": "C2/m", "property": "Bader charges", "method": {"name": "r²SCAN, with Bader's analysis of the density", "program": "our DFT code", "known_error": "In our tests on over 100 crystals, our DFT code's and VASP's mean charges of an element differed by 0.01 e in the median, and by about 0.3 e at most, in perchlorates, where our DFT code's match a calculation with all the electrons."}, "notes": ["Sites are numbered by element in the order of the structure's list, and are given only where an element's atoms differ by 0.05 e or more.", "A Bader charge is not an oxidation state: in a salt it's usually smaller, and in an alloy it also counts how the atoms share the space.", "Our own script averages the atoms' charges, and gives any maximum of the density on a bond between two like atoms of a non-metal or metalloid to those atoms.", "Electrons between the atoms, as in an electride, count as an atom's unless the density has a maximum there.", "The remaining notes are on the crystal's structure and ground state.", "r²SCAN puts the magnetic metals Cr, Fe and Co too low in energy beside many of their compounds, so one that has been made can seem unstable, most of all where that element is among its competing phases.", "r²SCAN can give a metal moments that are too large, or that the real one lacks, and can choose the wrong order."], "structure": {"cell": {"a": 15.94, "b": 3.71, "c": 8.476, "beta": 87.76}, "sites": [["Y", "4i", 0.0667, 0, 0.194], ["Y", "4i", 0.2264, 0, 0.8164], ["Y", "4i", 0.4015, 0, 0.4421], ["Fe", "4i", 0.2204, 0, 0.4337], ["Zn", "4i", 0.4219, 0, 0.084]], "relaxed_in": "r²SCAN", "starting_structure": "a calculated one from the Alexandria database"}, "values": {"mean_charges_e": {"Y": 1.16, "Fe": -1.69, "Zn": -1.8}, "charges_of_unlike_sites_e": {"Y1": 1.22, "Y2": 1.32, "Y3": 0.95}, "mean_basin_volumes_Å3": {"Y": 21.8, "Fe": 27.1, "Zn": 32.9}}, "ground_state": {"method": "r²SCAN", "program": "our DFT code", "energy_above_hull_meV_per_atom": 92, "magnetic_order": "ferromagnetic"}, "run_times": {"this_property": ["Our DFT code, r²SCAN single point with Bader charges (10 atoms, 640 k-points, spin-polarised): 92 s on 16 vCPUs (AMD EPYC)."]}}